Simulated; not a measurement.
{"formula": "Ti2RhIrSb2", "space_group": "Pm", "property": "spin–orbit splittings at the band edges", "method": {"name": "r²SCAN with spin–orbit coupling", "program": "dft", "known_error": "In our tests on 11 semiconductors with no atom heavier than tellurium, r²SCAN's split-off energies were typically 5% under the measured ones (in Carrier and Wei, arXiv:cond-mat/0403409), while its gaps are usually too narrow, and its spin splittings have had only one test against measurement (Sakano et al., arXiv:1205.3005)."}, "notes": ["The bands, and so the gap, were made self-consistent with spin–orbit coupling, with no atom moved."], "caution": "Some of these results are doubtful; see the notes after them.", "values": {"r²SCAN_gap_without_the_coupling_eV": 1.0, "r²SCAN_gap_with_the_coupling_eV": 0.92, "valence_top_at": "Γ", "conduction_bottom_at": "Γ", "valence_spin_splitting_meV": 0, "conduction_spin_splitting_meV": 0, "conduction_spin_splitting_coefficient_α_eV_Å": "under 0.05"}, "structure": {"cell": {"a": 7.498, "b": 4.329, "c": 14.353, "beta": 100.02}, "sites": [["Ti", "1a", 0, 0, 0], ["Ti", "1a", 0.2494, 0, 0.7491], ["Ti", "1a", 0.4991, 0, 0.4988], ["Ti", "1a", 0.7495, 0, 0.2492], ["Ti", "1b", 0.001, 0.5, 0.4997], ["Ti", "1b", 0.2507, 0.5, 0.2496], ["Ti", "1b", 0.5008, 0.5, 0.0001], ["Ti", "1b", 0.7509, 0.5, 0.7496], ["Rh", "1a", 0.0626, 0, 0.1875], ["Rh", "1a", 0.5629, 0, 0.6869], ["Rh", "1a", 0.8127, 0, 0.4366], ["Rh", "1b", 0.5631, 0.5, 0.1875], ["Ir", "1a", 0.3126, 0, 0.9371], ["Ir", "1b", 0.0624, 0.5, 0.6869], ["Ir", "1b", 0.3123, 0.5, 0.4367], ["Ir", "1b", 0.8128, 0.5, 0.937], ["Sb", "1a", 0.1226, 0, 0.3737], ["Sb", "1a", 0.3754, 0, 0.1258], ["Sb", "1a", 0.6246, 0, 0.8735], ["Sb", "1a", 0.8725, 0, 0.6232], ["Sb", "1b", 0.1256, 0.5, 0.8747], ["Sb", "1b", 0.3777, 0.5, 0.6251], ["Sb", "1b", 0.6274, 0.5, 0.3744], ["Sb", "1b", 0.8758, 0.5, 0.1258]], "relaxed_in": "r²SCAN", "starting_structure": "a calculated one from the Open Quantum Materials Database"}, "ground_state": {"method": "r²SCAN", "program": "dft", "energy_above_hull_meV_per_atom": 0, "magnetic_order": "none"}, "notes_on_the_results": {"notes": ["Without the coupling, the valence edge at Γ has three levels within 1.0 meV. With it, the second pair of levels there lies 1.1 meV lower than the first, and the third 218 meV lower. The closest fit to one threefold level has a split-off energy of 217 meV. That doesn't count as a value, since without the coupling another level lies only 233 meV beyond them, and may be among those pairs.", "Without the coupling, the conduction edge isn't a threefold level that lies clear of the other bands, so it gets no split-off energy.", "Spins at the valence edge: the band's two branches lie within 1 meV of each other. At Γ the level is fourfold, or nearly, so no one linear coefficient describes it.", "Spins at the conduction edge: the band's two branches lie within 1 meV of each other. Near Γ they have no splitting that is linear in k, or one with a coefficient under 0.05 eV Å. The fit gives about 0.006, which is too small to be resolved here.", "The remaining notes are on the crystal's structure and ground state.", "Without spin–orbit coupling, a narrow gap in r²SCAN of a compound of Sb, Te, Hg or Tl can be too wide as well as too narrow."]}, "run_times": {"this_property": ["r²SCAN+SOC single point with band energies (24 atoms, 24 k-points, with a search for the band edges over many further k-points): 3.8 min on 16 vCPUs (AMD EPYC)."]}}